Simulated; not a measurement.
{"formula": "C16H16N4O", "space_group": "P-1", "property": "orbital make-up of the electronic states", "method": {"name": "r²SCAN+rVV10, with Löwdin's projections of the states", "program": "our DFT code", "known_error": "In our tests on 61 crystals, our DFT code and VASP agreed within 0.05 eV on a centre and 1 point on a share nine times in ten, but another choice of orbitals often changes a share by 10 to 60% of itself, and typically moves a centre by 0.1 eV, or by 0.3 for an early metal's d and 0.7 for a metal's p."}, "notes": ["Our DFT code projects the states on free atoms' orbitals, made orthogonal by Löwdin's method, and our own script averages over energy, so counts and shares are approximate.", "A shell's centre is the mean energy of the middle 80% of its filled states, over all its element's atoms, and its marks are the means around their 10% and 90% points. Its count includes its share of the bonds, so a formally empty shell has one too.", "Energies are from the valence-band top, and states are counted down to −12 eV. A shell may have gaps between its marks, so its centre is a mean and needn't be a level. Weight in a distant band can pull a mark far out, and the centre too.", "The shares of the highest filled and the lowest empty state are means over any states that are degenerate with them. Those within 0.3 eV can differ, since a flatter band nearby can outweigh that state.", "The rest of the states lies in shells that aren't named, such as most elements' outer s, or in no orbital, as between the atoms.", "The remaining notes are on the crystal's structure and ground state.", "In a crystal of molecules, the gap in r²SCAN+rVV10 was typically 35 to 45% narrower than by G₀W₀ in our tests."], "caution": "Some of these results are doubtful; see the notes after them.", "structure": {"cell": {"a": 7.555, "b": 8.511, "c": 10.883, "alpha": 100.16, "beta": 99.99, "gamma": 105.1}, "sites": [["C", "2i", 0.0523, 0.1862, 0.3663], ["C", "2i", 0.0638, 0.804, 0.9828], ["C", "2i", 0.0711, 0.2287, 0.251], ["C", "2i", 0.0721, 0.8477, 0.8606], ["C", "2i", 0.11, 0.9331, 0.6272], ["C", "2i", 0.1192, 0.4272, 0.6935], ["C", "2i", 0.135, 0.8104, 0.2044], ["C", "2i", 0.1561, 0.4321, 0.8254], ["C", "2i", 0.2144, 0.8922, 0.1028], ["C", "2i", 0.231, 0.9719, 0.8532], ["C", "2i", 0.25, 0.014, 0.7378], ["C", "2i", 0.2448, 0.536, 0.6447], ["C", "2i", 0.282, 0.7604, 0.2869], ["C", "2i", 0.3246, 0.543, 0.9049], ["C", "2i", 0.4104, 0.6482, 0.7239], ["C", "2i", 0.4496, 0.6483, 0.8537], ["H", "2i", -0.0081, 0.3408, 0.6291], ["H", "2i", 0.0834, 0.8949, 0.2669], ["H", "2i", 0.1278, 0.9634, 0.5367], ["H", "2i", 0.1646, 0.2459, 0.4516], ["H", "2i", 0.1972, 0.3215, 0.247], ["H", "2i", 0.2122, 0.5339, 0.5432], ["H", "2i", 0.2399, 0.0273, 0.1263], ["H", "2i", 0.235, 0.5349, 0.1628], ["H", "2i", 0.3426, 0.0337, 0.9385], ["H", "2i", 0.3473, 0.8685, 0.0924], ["H", "2i", 0.3735, 0.1097, 0.7334], ["H", "2i", 0.3584, 0.5452, 1.0058], ["H", "2i", 0.4282, 0.591, 0.2923], ["H", "2i", 0.4183, 0.0824, 0.4725], ["H", "2i", 0.4187, 0.2706, 0.083], ["H", "2i", 0.5048, 0.7337, 0.6841], ["O", "2i", 0.4854, 0.1858, 0.5398], ["N", "2i", 0.0244, 0.3314, 0.8754], ["N", "2i", 0.0648, 0.3197, 1.0004], ["N", "2i", 0.3262, 0.6228, 0.2384], ["N", "2i", 0.3683, 0.8653, 0.3949]], "relaxed_in": "r²SCAN+rVV10", "starting_structure": "a measured one from the Crystallography Open Database"}, "values": {"filled_shells": {"C 2p": {"electrons_per_atom": 2.8, "centre_eV": -5.46, "lower_mark_eV": -9.9, "upper_mark_eV": -1.8}, "H 1s": {"electrons_per_atom": 0.6, "centre_eV": -6.61, "lower_mark_eV": -10.3, "upper_mark_eV": -3.7}, "O 2p": {"electrons_per_atom": 4.5, "centre_eV": -4.88, "lower_mark_eV": -8.7, "upper_mark_eV": -0.9}, "N 2p": {"electrons_per_atom": 3.4, "centre_eV": -5.45, "lower_mark_eV": -10.0, "upper_mark_eV": -0.9}}, "shares_within_0.3_eV_of_the_valence_band_top_percent": {"C 2p": 61, "N 2p": 33, "H 1s": 4, "O 2p": 1, "the rest": 2}, "shares_within_0.3_eV_of_the_conduction_band_bottom_percent": {"C 2p": 65, "N 2p": 27, "H 1s": 3, "the rest": 5}, "shares_of_the_highest_filled_state_percent": {"C 2p": 63, "N 2p": 31, "H 1s": 4, "the rest": 2}, "shares_of_the_lowest_empty_state_percent": {"C 2p": 65, "N 2p": 26, "H 1s": 3, "the rest": 5}}, "ground_state": {"method": "r²SCAN+rVV10", "program": "our DFT code", "energy_above_hull_meV_per_atom": 238, "magnetic_order": "none"}, "notes_on_the_results": {"notes": ["What a shell has below the lowest energy that is counted, as in the 2s bands of N, O and F, is left out, so its count can be short. That limit may run through a band here, so the marks and centres of H 1s and N 2p may depend on it.", "The remaining notes are on the crystal's structure and ground state.", "Its volume ends 10% smaller than in the measured structure from which it began. The calculation leaves out thermal and zero-point expansion."]}, "run_times": {"this_property": ["Our DFT code, r²SCAN+rVV10 single point with density of states (74 atoms, 48 k-points, 336-point k-mesh for the density of states): 4.8 min on 16 vCPUs (Intel Xeon)."]}}